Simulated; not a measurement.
{"formula": "Cs2TcOBr5", "space_group": "I4mm", "property": "orbital make-up of the electronic states", "method": {"name": "r²SCAN+rVV10, with Löwdin's projections of the states", "program": "our DFT code", "known_error": "In our tests on 61 crystals, our DFT code and VASP agreed within 0.05 eV on a centre and 1 point on a share nine times in ten, but another choice of orbitals often changes a share by 10 to 60% of itself, and typically moves a centre by 0.1 eV, or by 0.3 for an early metal's d and 0.7 for a metal's p."}, "notes": ["Our DFT code projects the states on free atoms' orbitals, made orthogonal by Löwdin's method, and our own script averages over energy, so counts and shares are approximate.", "A shell's centre is the mean energy of the middle 80% of its filled states, over all its element's atoms, and its marks are the means around their 10% and 90% points. Its count includes its share of the bonds, so a formally empty shell has one too.", "What a shell has below the lowest energy that is counted, as in the 2s bands of N, O and F, is left out, so its count can be short.", "Energies are from the valence-band top, and states are counted down to −12 eV, or −17 for Cs 5p. A shell may have gaps between its marks, so its centre is a mean and needn't be a level. Weight in a distant band can pull a mark far out, and the centre too.", "The shares of the highest filled and the lowest empty state are means over any states that are degenerate with them. Those within 0.3 eV can differ, since a flatter band nearby can outweigh that state.", "The rest of the states lies in shells that aren't named, such as most elements' outer s, or in no orbital, as between the atoms. Most metals' empty p shells aren't projected on, so their neighbours' counts and shares take in part of that weight.", "The empty d shell of Cs isn't projected on, so the other atoms' shares take in part of that weight.", "These states are calculated without spin–orbit coupling, which would split Br 4p and Cs 5p."], "caution": "The crystal's structure or ground state is in some doubt; see the notes after the results.", "values": {"filled_shells": {"Cs 5p": {"electrons_per_atom": 6.0, "centre_eV": -7.3, "lower_mark_eV": -7.4, "upper_mark_eV": -7.0}, "Tc 4d": {"electrons_per_atom": 5.1, "centre_eV": -3.74, "lower_mark_eV": -6.1, "upper_mark_eV": -0.2}, "O 2p": {"electrons_per_atom": 4.4, "centre_eV": -5.62, "lower_mark_eV": -6.3, "upper_mark_eV": -2.7}, "Br 4p": {"electrons_per_atom": 5.5, "centre_eV": -2.12, "lower_mark_eV": -3.9, "upper_mark_eV": -0.9}}, "shares_within_0.3_eV_of_the_valence_band_top_percent": {"Tc 4d": 61, "Br 4p": 37, "the rest": 2}, "shares_within_0.3_eV_of_the_conduction_band_bottom_percent": {"Tc 4d": 60, "O 2p": 26, "Br 4p": 12, "the rest": 2}, "shares_of_the_highest_filled_state_percent": {"Tc 4d": 59, "Br 4p": 40, "the rest": 1}, "shares_of_the_lowest_empty_state_percent": {"Tc 4d": 61, "O 2p": 26, "Br 4p": 9, "the rest": 4}}, "structure": {"cell": {"a": 7.528, "c": 10.268}, "sites": [["Cs", "4b", 0, 0.5, 0], ["Tc", "2a", 0, 0, 0.2254], ["O", "2a", 0, 0, 0.0648], ["Br", "2a", 0, 0, 0.4887], ["Br", "8c", 0.2372, 0.2372, 0.2497]], "relaxed_in": "r²SCAN+rVV10", "starting_structure": "a calculated one from the Alexandria database"}, "ground_state": {"method": "r²SCAN+rVV10", "program": "our DFT code", "energy_above_hull_meV_per_atom": 87, "magnetic_order": "none"}, "notes_on_the_results": {"notes": ["The highest energy at which Cs 5p holds most of the states is −7.13 eV, and the next band begins 0.75 eV above that.", "The remaining notes are on the crystal's structure and ground state.", "At its size, the gap in r²SCAN+rVV10 is typically 20 to 40% too narrow, by our tests, and can be under half the real one."]}, "run_times": {"this_property": ["Our DFT code, r²SCAN+rVV10 single point with density of states (9 atoms, 6×6×6 k-mesh, 11×11×11 k-mesh for the density of states): 48 s on 16 vCPUs (Intel Xeon)."]}}